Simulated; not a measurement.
{"material": "amorphous Be₀.₅Zr₀.₅O₁.₀₉N₀.₂₇ on monolayer WS₂", "family": "amorphous insulators on monolayer channels", "design": {"channel": "WS2", "host": "Zr", "guest": "Be", "share": 0.5, "nitrogen": 0.2}, "what": "one periodic stack of amorphous Be₀.₅Zr₀.₅O₁.₀₉N₀.₂₇ and monolayer WS₂, with two interfaces", "formula": "Be28W12Zr28H8N16O64S24", "method": "A stack is periodic, with one perfect trigonal prismatic sheet of 12 formula units between the two faces of a film of the insulator. The film was melted and quenched alone by the learned potential PET-MAD, with every mass set to 25 u, and four hydrogens on each face, which extra anions balance (two H₂O in an oxide). Restraints kept it within 21 Å, the anions apart, and each hydrogen on an anion near its face. That potential, with D3's dispersion, laid the sheet on the film and set the stack's height. Then r²SCAN+rVV10 relaxed its atoms for up to about eight steps at Γ, and r²SCAN at one other k-point lined up the sheet and the film's middle by the potentials at their atoms. The insulator's edges are medians over 6 cells of the glass alone, which PET-MAD quenched and r²SCAN relaxed. They are from PBE0 with 1/ε∞ of exact exchange, in one snapshot of PET-MAD's zero-point and 300 K vibrations. The sheet is cut from the 2H crystal, as r²SCAN+rVV10 relaxes that. Its edges are the free sheet's in HSE06, each moved as spin–orbit coupling moves r²SCAN's. The code is our DFT code, but for the crystal, the spin–orbit shifts and the glass's ε∞, which are VASP's.", "check_against_measurements": {"summary": "This method failed its check, against 20 barriers for holes by photoemission on MoS₂ and WS₂ of one or more layers. A change of insulator was 1.31 eV off (root mean square), where 0.5 was allowed and predicting no change gives 1.28. The values were 1.0 eV off, and the worst, one each of TiO₂ and ZnO, 2.5 eV. Three changes of channel on silica were 0.95 eV off, against 0.57. Six conduction edges by internal photoemission were from 0.4 eV too low to 1.4 eV too high. These figures are from before hydrogen was tethered to the anions in the melt. The channel's gap, which the barrier for electrons subtracts, is unchecked, as are the density, the permittivity and the bonds.", "properties": {}}, "caveats": ["The barriers rest on the dipoles of the film's faces, which the potential and the assumed amount of hydrogen set, and the standard errors leave that out. The potential feels no long-range field, and nothing keeps a film unpolarised. So a stack's barriers are for the film's middle, between faces whose own can differ by 2 eV. An insulator that is grown on a sheet may meet it quite differently, and its screening of the sheet's gap isn't included.", "A stack has a gap if r²SCAN gives it over 0.3 eV at its one k-point. The others are averaged in, and the mean is unsound if they are the majority.", "By our own rule, a cell is partly crystallised if its cations' strongest Bragg peak is over half a perfect crystal's. Glassy ones have 0.15 to 0.4 of it, and some lie between.", "The hybrid's gaps of these glasses can miss those of real films by about 2 eV either way. Silica's is 9.9 eV against a measured 8.9 (Afanas'ev and Stesmans, 2000).", "The quick quench leaves defects in some films, such as molecules of water, or silicon with under four anions."], "against_photoemission": "This very pair wasn't compared. In the check's ZrO₂ on monolayer WS₂, the barrier for holes is 0.57 eV below one group's measured value. Nitrogen moves the valence edge, and this design may miss by another amount.", "this_stack": {"electron_barrier_ev": 1.834, "hole_barrier_ev": 0.694, "r2scan_gap_at_one_k_point_ev": 1.957}, "mean_of_all_stacks": {"electron_barrier_ev": 1.713, "hole_barrier_ev": 0.813, "percent_with_a_gap": 100.0}, "partly_crystallised": false, "strongest_bragg_peak_of_the_cations": 0.191, "closest_pair_across_without_hydrogen": {"atoms": "S–O", "angstrom": 3.04}, "hydrogens_on_no_anion": 0, "oxygens_with_two_or_more_hydrogens": 1, "quench_ps": 15.0, "structure_from_learned_potential": {"lattice_angstrom": [[10.97, 0.0, 0.0], [-5.485, 9.5, 0.0], [0.0, 0.0, 24.5]], "sites_fractional": [["W", 0.1291, 0.6721, 0.0634], ["S", 0.7948, 0.3377, 0.001], ["S", 0.7959, 0.3395, 0.1289], ["W", 0.2959, 0.0059, 0.0646], ["S", 0.9618, 0.6724, 0.0002], ["S", 0.9633, 0.6717, 0.1271], ["W", 0.128, 0.1713, 0.0641], ["S", 0.7955, 0.8394, 0.0015], ["S", 0.7958, 0.838, 0.1288], ["W", 0.2953, 0.5062, 0.0633], ["S", 0.9608, 0.1705, 0.0009], ["S", 0.9635, 0.1735, 0.1287], ["W", 0.4608, 0.8376, 0.0653], ["S", 0.1279, 0.5045, 0.9996], ["S", 0.1291, 0.5055, 0.1269], ["W", 0.4627, 0.3385, 0.0637], ["S", 0.1288, 0.0046, 0.0007], ["S", 0.1288, 0.0057, 0.1284], ["W", 0.6284, 0.6721, 0.0648], ["S", 0.2951, 0.3381, 1.0], ["S", 0.2953, 0.3403, 0.1262], ["W", 0.7967, 0.0059, 0.0659], ["S", 0.4632, 0.6733, 0.0006], ["S", 0.4598, 0.67, 0.1282], ["W", 0.6286, 0.1726, 0.0655], ["S", 0.2968, 0.8398, 0.0005], ["S", 0.2946, 0.8387, 0.1281], ["W", 0.7955, 0.5052, 0.0643], ["S", 0.4634, 0.1714, 0.0007], ["S", 0.4619, 0.1733, 0.1285], ["W", 0.9626, 0.8387, 0.0646], ["S", 0.6296, 0.5065, 0.0004], ["S", 0.6283, 0.5054, 0.1277], ["W", 0.9619, 0.3382, 0.0644], ["S", 0.6291, 0.0048, 0.0033], ["S", 0.6286, 0.0054, 0.1294], ["Be", 0.4691, 0.3459, 0.2855], ["Zr", 0.9184, 0.9001, 0.6643], ["Be", 0.9778, 0.66, 0.2523], ["O", 0.2396, 0.4833, 0.2476], ["Be", 0.7638, 0.5497, 0.2819], ["Zr", 0.7853, 0.8071, 0.2772], ["Zr", 0.5537, 0.8032, 0.6232], ["Zr", 0.4295, 0.639, 0.2819], ["N", 0.0331, 0.5834, 0.5691], ["O", 0.8546, 0.061, 0.5381], ["O", 0.5184, 0.9799, 0.7759], ["N", 0.6326, 0.3971, 0.2616], ["Zr", 0.9064, 0.6917, 0.4663], ["Be", 0.6488, 0.8006, 0.7531], ["Zr", 0.8954, 0.4997, 0.6436], ["O", 0.2225, 0.5726, 0.3574], ["O", 0.549, 0.7537, 0.5405], ["O", 0.7185, 0.1197, 0.8884], ["O", 0.8942, 0.546, 0.4061], ["Zr", 0.8618, 0.1776, 0.6043], ["Zr", 0.6155, 0.3101, 0.5459], ["Be", 0.9071, 0.4374, 0.5365], ["O", 0.0204, 0.6657, 0.7629], ["N", 0.79, 0.3216, 0.5881], ["N", 0.558, 0.165, 0.6884], ["O", 0.6109, 0.2271, 0.4688], ["O", 0.104, 0.5791, 0.672], ["O", 0.2241, 0.3598, 0.7063], ["O", 0.0901, 0.331, 0.6134], ["N", 0.6334, 0.9227, 0.4389], ["O", 0.4082, 0.6008, 0.438], ["Be", 0.258, 0.8423, 0.4804], ["Be", 0.3969, 0.6561, 0.5053], ["N", 0.1244, 0.6667, 0.2422], ["N", 0.186, 0.3384, 0.4272], ["Be", 0.1988, 0.3027, 0.6469], ["O", 0.2686, 0.2214, 0.6268], ["O", 0.3954, 0.8059, 0.2709], ["O", 0.8624, 0.7461, 0.5416], ["Zr", 0.075, 0.8002, 0.5807], ["Zr", 0.7352, 0.8607, 0.4909], ["O", 0.8988, 0.4867, 0.8745], ["O", 0.8093, 0.4792, 0.5005], ["O", 0.9723, 0.994, 0.2516], ["O", 0.6492, 0.0161, 0.6201], ["Zr", 0.5734, 0.5847, 0.3898], ["Be", 0.4404, 0.8371, 0.7441], ["O", 0.4713, 0.3886, 0.4223], ["O", 0.0533, 0.9628, 0.7287], ["O", 0.2338, 0.8753, 0.6436], ["O", 0.8605, 0.6945, 0.2401], ["Zr", 0.0776, 0.4819, 0.2906], ["Be", 0.3908, 0.4554, 0.7062], ["Zr", 0.4741, 0.1304, 0.4035], ["O", 0.2955, 0.1386, 0.4376], ["O", 0.7621, 0.4588, 0.715], ["O", 0.3012, 0.5049, 0.5343], ["O", 0.6913, 0.8747, 0.8104], ["O", 0.7175, 0.7645, 0.6268], ["Zr", 0.9063, 0.931, 0.7937], ["Be", 0.482, 0.0787, 0.7424], ["O", 0.124, 0.2559, 0.3076], ["O", 0.9259, 0.0946, 0.6672], ["O", 0.92, 0.5651, 0.3044], ["Be", 0.0265, 0.0893, 0.3063], ["O", 0.5479, 0.7422, 0.3494], ["O", 0.2322, 0.9176, 0.3028], ["Zr", 0.1531, 0.8782, 0.7681], ["O", 0.685, 0.5016, 0.8181], ["O", 0.6871, 0.0375, 0.2846], ["O", 0.9023, 0.3246, 0.2642], ["O", 0.3298, 0.0496, 0.7434], ["N", 0.6885, 0.2386, 0.3633], ["O", 0.99, 0.8026, 0.3765], ["N", 0.4767, 0.1332, 0.5859], ["O", 0.1109, 0.0478, 0.3518], ["Zr", 0.184, 0.5379, 0.5894], ["Be", 0.9599, 0.9434, 0.3858], ["O", 0.0538, 0.9007, 0.8305], ["Zr", 0.435, 0.8052, 0.4118], ["N", 0.1648, 0.1688, 0.5176], ["O", 0.9493, 0.3434, 0.4991], ["Be", 0.1803, 0.0397, 0.482], ["O", 0.7458, 0.2642, 0.7793], ["Zr", 0.6748, 0.5862, 0.6944], ["Zr", 0.7263, 0.0441, 0.3673], ["Be", 0.1203, 0.6052, 0.7383], ["O", 0.3421, 0.7138, 0.6258], ["Be", 0.5905, 0.1251, 0.6277], ["O", 0.6796, 0.5062, 0.6104], ["N", 0.73, 0.6988, 0.4452], ["Be", 0.255, 0.5001, 0.4055], ["N", 0.9243, 0.1266, 0.7877], ["Be", 0.2565, 0.3546, 0.2705], ["O", 0.5002, 0.9715, 0.3555], ["O", 0.4702, 0.5242, 0.6489], ["Be", 0.714, 0.2793, 0.7145], ["O", 0.0719, 0.9807, 0.6046], ["Zr", 0.0026, 0.1911, 0.474], ["Zr", 0.6958, 0.2418, 0.2802], ["N", 0.7792, 0.78, 0.7341], ["Zr", 0.0101, 0.2771, 0.7297], ["Zr", 0.3541, 0.0963, 0.6528], ["Be", 0.1637, 0.1285, 0.5795], ["Zr", 0.27, 0.2604, 0.3691], ["Zr", 0.8118, 0.3448, 0.433], ["O", 0.9364, 0.9867, 0.4451], ["O", 0.6063, 0.7178, 0.2396], ["Zr", 0.7173, 0.0767, 0.8128], ["O", 0.536, 0.7928, 0.7128], ["Be", 0.5174, 0.9623, 0.2855], ["O", 0.8874, 0.2087, 0.4081], ["O", 0.4903, 0.0806, 0.2583], ["Be", 0.1244, 0.9141, 0.3441], ["Zr", 0.3329, 0.3555, 0.4889], ["Be", 0.8985, 0.6394, 0.3564], ["O", 0.3326, 0.2716, 0.2433], ["O", 0.4074, 0.1916, 0.3324], ["O", 0.2767, 0.7606, 0.7357], ["O", 0.8639, 0.2991, 0.6847], ["N", 0.4092, 0.4459, 0.3199], ["O", 0.4867, 0.3987, 0.5451], ["O", 0.5116, 0.49, 0.7461], ["O", 0.3168, 0.7392, 0.4897], ["Zr", 0.872, 0.4753, 0.7969], ["Be", 0.2459, 0.7458, 0.6686], ["Be", 0.7871, 0.6735, 0.5953], ["Be", 0.3662, 0.0666, 0.2911], ["O", 0.8597, 0.9633, 0.3405], ["O", 0.3512, 0.9339, 0.4327], ["N", 0.9147, 0.7052, 0.6434], ["Be", 0.2539, 0.8036, 0.2725], ["O", 0.74, 0.6336, 0.3321], ["N", 0.1261, 0.8646, 0.4977], ["O", 0.0465, 0.4548, 0.7702], ["Be", 0.5223, 0.4734, 0.6002], ["H", 0.0291, 0.0067, 0.2198], ["H", 0.3417, 0.2635, 0.2046], ["H", 0.1667, 0.6646, 0.2056], ["H", 0.624, 0.4054, 0.2204], ["H", 0.6905, 0.081, 0.9247], ["H", 0.6017, 0.4871, 0.7943], ["H", 0.8853, 0.4506, 0.9111], ["H", 0.6638, 0.5043, 0.8561]]}, "structure_after_r2scan": {"lattice_angstrom": [[10.97, 0.0, 0.0], [-5.485, 9.5, 0.0], [0.0, 0.0, 24.5]], "sites_fractional": [["W", 0.0923, 0.6566, 0.0609], ["S", 0.7581, 0.323, 0.9988], ["S", 0.7595, 0.3238, 0.1265], ["W", 0.2596, 0.991, 0.0613], ["S", 0.925, 0.6563, 0.9971], ["S", 0.9272, 0.6567, 0.1252], ["W", 0.0917, 0.1568, 0.0614], ["S", 0.7592, 0.8241, 0.9977], ["S", 0.7605, 0.8238, 0.1258], ["W", 0.2589, 0.4907, 0.0611], ["S", 0.9253, 0.1567, 0.9976], ["S", 0.9264, 0.1573, 0.1264], ["W", 0.4253, 0.8229, 0.0621], ["S", 0.0914, 0.4892, 0.9971], ["S", 0.0925, 0.4902, 0.1252], ["W", 0.4256, 0.3238, 0.0614], ["S", 0.0922, 0.9901, 0.9973], ["S", 0.0926, 0.9903, 0.1253], ["W", 0.5925, 0.6577, 0.062], ["S", 0.2588, 0.3234, 0.9971], ["S", 0.2578, 0.3241, 0.1247], ["W", 0.76, 0.9906, 0.0623], ["S", 0.4263, 0.6576, 0.9976], ["S", 0.4248, 0.656, 0.1259], ["W", 0.5919, 0.1568, 0.0628], ["S", 0.2598, 0.8241, 0.9973], ["S", 0.2591, 0.8246, 0.125], ["W", 0.7593, 0.4906, 0.062], ["S", 0.4269, 0.1574, 0.9976], ["S", 0.4247, 0.1572, 0.126], ["W", 0.9258, 0.823, 0.0615], ["S", 0.593, 0.4912, 0.9977], ["S", 0.592, 0.4908, 0.1258], ["W", 0.9257, 0.323, 0.0619], ["S", 0.5918, 0.9897, 0.9994], ["S", 0.5922, 0.9893, 0.1267], ["Be", 0.4783, 0.3515, 0.2864], ["Zr", 0.9316, 0.9066, 0.6654], ["Be", 0.987, 0.6683, 0.2539], ["O", 0.2459, 0.4893, 0.2479], ["Be", 0.7728, 0.556, 0.2822], ["Zr", 0.7857, 0.809, 0.2812], ["Zr", 0.5641, 0.805, 0.6238], ["Zr", 0.4371, 0.6432, 0.2823], ["N", 0.0439, 0.5886, 0.5701], ["O", 0.8653, 0.0654, 0.5388], ["O", 0.5266, 0.982, 0.7779], ["N", 0.6415, 0.4031, 0.2625], ["Zr", 0.9167, 0.6953, 0.4674], ["Be", 0.6598, 0.8059, 0.7541], ["Zr", 0.9081, 0.5048, 0.6443], ["O", 0.2333, 0.5798, 0.3583], ["O", 0.5587, 0.7559, 0.5412], ["O", 0.7344, 0.1318, 0.8904], ["O", 0.9072, 0.5518, 0.407], ["Zr", 0.8718, 0.1829, 0.6044], ["Zr", 0.6254, 0.3137, 0.5474], ["Be", 0.9177, 0.4428, 0.5376], ["O", 0.0298, 0.6683, 0.7647], ["N", 0.802, 0.3289, 0.5884], ["N", 0.5667, 0.1647, 0.6891], ["O", 0.6217, 0.2302, 0.4705], ["O", 0.115, 0.5835, 0.6732], ["O", 0.2369, 0.3695, 0.7061], ["O", 0.1017, 0.339, 0.6132], ["N", 0.6412, 0.9232, 0.4395], ["O", 0.419, 0.6066, 0.4375], ["Be", 0.2688, 0.8464, 0.4814], ["Be", 0.4079, 0.6593, 0.5048], ["N", 0.1324, 0.6724, 0.2424], ["N", 0.1969, 0.3437, 0.4282], ["Be", 0.2093, 0.3101, 0.6471], ["O", 0.2821, 0.2308, 0.6278], ["O", 0.405, 0.8114, 0.2715], ["O", 0.877, 0.7522, 0.5433], ["Zr", 0.0863, 0.8054, 0.5809], ["Zr", 0.7459, 0.8646, 0.4923], ["O", 0.8915, 0.4637, 0.875], ["O", 0.8192, 0.4831, 0.5014], ["O", 0.9721, 0.9961, 0.253], ["O", 0.6607, 0.0195, 0.6205], ["Zr", 0.5826, 0.5875, 0.3907], ["Be", 0.45, 0.8392, 0.7458], ["O", 0.4818, 0.3902, 0.4228], ["O", 0.0628, 0.9673, 0.7308], ["O", 0.2427, 0.8775, 0.6466], ["O", 0.8688, 0.7028, 0.2424], ["Zr", 0.0843, 0.487, 0.2919], ["Be", 0.4027, 0.4652, 0.7051], ["Zr", 0.4834, 0.1374, 0.4059], ["O", 0.3028, 0.1431, 0.4386], ["O", 0.7719, 0.4617, 0.7153], ["O", 0.3129, 0.5089, 0.5339], ["O", 0.7028, 0.8802, 0.8115], ["O", 0.7323, 0.773, 0.6271], ["Zr", 0.9168, 0.9351, 0.7953], ["Be", 0.4912, 0.0809, 0.7435], ["O", 0.1304, 0.2601, 0.3079], ["O", 0.9445, 0.1035, 0.666], ["O", 0.9299, 0.5711, 0.3053], ["Be", 0.0331, 0.0934, 0.307], ["O", 0.5662, 0.7489, 0.3475], ["O", 0.2416, 0.9222, 0.3035], ["Zr", 0.1634, 0.8813, 0.7686], ["O", 0.6923, 0.5043, 0.818], ["O", 0.6966, 0.0412, 0.2861], ["O", 0.9104, 0.3302, 0.2645], ["O", 0.3396, 0.0538, 0.7443], ["N", 0.698, 0.2445, 0.3651], ["O", 0.9985, 0.8076, 0.3769], ["N", 0.4851, 0.1363, 0.5872], ["O", 0.1194, 0.052, 0.3519], ["Zr", 0.1978, 0.5451, 0.589], ["Be", 0.9692, 0.9475, 0.3869], ["O", 0.0646, 0.9029, 0.8315], ["Zr", 0.4422, 0.8101, 0.4119], ["N", 0.1743, 0.172, 0.5189], ["O", 0.9604, 0.3473, 0.5009], ["Be", 0.1875, 0.0426, 0.483], ["O", 0.7539, 0.2652, 0.7788], ["Zr", 0.6876, 0.5936, 0.6947], ["Zr", 0.7345, 0.0468, 0.3688], ["Be", 0.1303, 0.6083, 0.7395], ["O", 0.353, 0.7206, 0.6265], ["Be", 0.5952, 0.1209, 0.6291], ["O", 0.69, 0.5136, 0.6118], ["N", 0.7396, 0.7019, 0.4465], ["Be", 0.2663, 0.5065, 0.4063], ["N", 0.9319, 0.1296, 0.7874], ["Be", 0.2628, 0.361, 0.2712], ["O", 0.5092, 0.9761, 0.3563], ["O", 0.4824, 0.5368, 0.6481], ["Be", 0.723, 0.2792, 0.7138], ["O", 0.092, 0.9883, 0.607], ["Zr", 0.0126, 0.1956, 0.4747], ["Zr", 0.7045, 0.2469, 0.2825], ["N", 0.7911, 0.7868, 0.7347], ["Zr", 0.0212, 0.2815, 0.7297], ["Zr", 0.3615, 0.0989, 0.6539], ["Be", 0.1771, 0.1357, 0.5811], ["Zr", 0.2776, 0.2643, 0.3695], ["Zr", 0.8236, 0.3507, 0.4344], ["O", 0.9475, 0.9903, 0.4463], ["O", 0.6117, 0.7179, 0.2391], ["Zr", 0.7261, 0.0805, 0.8135], ["O", 0.5472, 0.798, 0.714], ["Be", 0.5268, 0.9675, 0.2869], ["O", 0.8956, 0.2113, 0.4095], ["O", 0.4998, 0.0855, 0.2593], ["Be", 0.1334, 0.9186, 0.3447], ["Zr", 0.3428, 0.3557, 0.4896], ["Be", 0.9068, 0.6437, 0.3574], ["O", 0.3439, 0.284, 0.2435], ["O", 0.4173, 0.1978, 0.333], ["O", 0.2868, 0.7625, 0.7373], ["O", 0.8722, 0.3004, 0.6849], ["N", 0.4165, 0.4517, 0.3212], ["O", 0.4993, 0.4056, 0.5455], ["O", 0.5227, 0.496, 0.7454], ["O", 0.3263, 0.7423, 0.4901], ["Zr", 0.8791, 0.4764, 0.7957], ["Be", 0.2567, 0.7493, 0.67], ["Be", 0.8004, 0.6806, 0.5969], ["Be", 0.3766, 0.0713, 0.2928], ["O", 0.8686, 0.9684, 0.343], ["O", 0.3624, 0.9402, 0.4344], ["N", 0.9262, 0.7105, 0.6452], ["Be", 0.2634, 0.8086, 0.273], ["O", 0.7489, 0.6345, 0.334], ["N", 0.1366, 0.8689, 0.4983], ["O", 0.0552, 0.4576, 0.7704], ["Be", 0.5343, 0.483, 0.5998], ["H", 0.0281, 0.001, 0.2219], ["H", 0.3438, 0.2557, 0.2065], ["H", 0.174, 0.6669, 0.2062], ["H", 0.6315, 0.408, 0.2212], ["H", 0.6705, 0.0829, 0.9202], ["H", 0.6094, 0.4908, 0.7941], ["H", 0.8458, 0.3789, 0.8966], ["H", 0.6716, 0.5079, 0.8559]]}, "definitions": "The barrier for holes is the channel's valence edge less the insulator's, and that for electrons is the insulator's conduction edge less the channel's. By our own rule, the glass's valence edge passes over one filled level for every 20 anions, which in oxides usually puts it 0.2 to 0.7 eV under the highest, and with nitrogen can put it further. Its conduction edge passes over up to as many empty levels that are spread over fewer than ten atoms.", "run_times": ["r²SCAN and HSE06 on the channel in our DFT code, 2 runs (3 to 12 atoms): 22 to 28 s each on 16 vCPUs (AMD EPYC, Intel Xeon).", "melt, quench and vibrations of the glass with PET-MAD, 6 runs (118 atoms): 1,727 to 2,788 s each on 4 vCPUs (AMD EPYC).", "r²SCAN relaxation of the glass in our DFT code, 6 runs (118 atoms): 115 to 285 s each on 16 vCPUs (AMD EPYC, Intel Xeon).", "levels of the glass in our DFT code, once with HSE06 and twice with dielectric-dependent PBE0, 6 runs (118 atoms): 166 to 316 s each on 16 vCPUs (AMD EPYC, Intel Xeon).", "melt and quench of the film with PET-MAD, 16 runs (144 atoms): 1,504 to 3,617 s each on 4 vCPUs (AMD EPYC, Intel Xeon).", "relaxation of the sheet on the film with PET-MAD and D3, 16 runs (180 atoms): 311 to 709 s each on 4 vCPUs (AMD EPYC, Intel Xeon).", "r²SCAN+rVV10 relaxation of the stack in our DFT code, 16 runs (180 atoms): 58 to 144 s each on 16 vCPUs (AMD EPYC, Intel Xeon)."]}